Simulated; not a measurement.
{"formula": "KF", "space_group": "Fm-3m", "property": "the elastic constants, and the bulk, shear and Young's moduli", "method": {"name": "small strains, starting from the crystal as relaxed in MS2", "program": "VASP 6.6.1", "run_in": "MS2", "as_run": ["VASP strained the relaxed crystal, in MS2."], "in_general": "The cell is strained slightly along each independent direction, its atoms are relaxed, and the elastic constants are read from the stresses, in the ground state's own method and magnetic order. The moduli are Hill's means for a dense polycrystal at 0 K. They say how a perfect crystal gives at first, and nothing of when it yields or breaks. Our DFT code, VASP or ABINIT gives the forces and stresses, and our own scripts fit the constants to them. Outside our DFT code they also relax the atoms, and they correct VASP's stress for its cutoff."}, "notes": ["VASP strained the relaxed crystal, in MS2."], "structure": {"cell": {"a": 5.331}, "sites": [["K", "4a", 0, 0, 0], ["F", "4b", 0.5, 0.5, 0.5]], "relaxed_in": "MS2", "starting_structure": "a measured one from the Crystallography Open Database"}, "values": {"bulk_modulus_in_GPa": 34, "shear_modulus_in_GPa": 18, "Young's_modulus_in_GPa": 46}, "notes_on_the_results": {"notes": ["Elastic constants in GPa (atoms relaxed under strains of about 1%): C₁₁ = 72.1, C₁₂ = 14.6, C₄₄ = 13.3.", "A polycrystal, by Hill's mean: bulk modulus 33.8 GPa, shear modulus 18.2 GPa, Young's modulus 46.4 GPa, Poisson's ratio 0.27."]}, "run_times": {"this_calculation": ["The learned potential PET-OMat, finite-difference Hessian to precondition DFT's relaxation, 2 runs (2 atoms): 1 s each on 4 vCPUs (AMD EPYC).", "VASP, MS2 relaxation in a fixed cell for the elastic constants, 2 runs (2 atoms, 8×8×8 k-mesh, 1 step): 23 to 26 s each on 4 vCPUs (AMD EPYC).", "Together these used 3.4 vCPU-minutes."]}}